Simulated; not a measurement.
{"formula": "Bi2O3", "space_group": "P-42_1c", "property": "band gap", "method": {"name": "HSE06, without phonons or spin–orbit coupling, but for the values that name the coupling", "program": "dft", "known_error": "In our tests on 56 compounds of Tl, Pb or Bi, HSE06 without spin–orbit coupling missed the measured gap by 0.5 eV on average, and was usually too wide."}, "notes": ["The change that spin–orbit coupling makes to the gap is from HSE06 made self-consistent with it.", "In our tests on 16 gaps under 4 eV, HSE06 with the coupling was 0.2 eV narrower than measured on average, and it can be 1 eV narrower in an ionic crystal.", "The remaining notes are on the crystal's structure and ground state.", "A real form can lie above another if it is made at high pressure or temperature. DFT can also misrank two forms, as r²SCAN puts rutile above anatase, and hcp Co above bcc."], "values": {"band_gap_eV": 2.68, "gap_type": "direct", "valence_top_at": "Γ", "conduction_bottom_at": "Γ", "least_direct_gap_eV": 2.68, "band_gap_with_spin_orbit_eV": 2.49, "least_direct_gap_with_spin_orbit_eV": 2.49}, "measured": ["The measured optical gap is 2.27 eV, from a Tauc plot for an indirect gap, at an unstated temperature, by diffuse reflectance, on a powder, taken here to be of the form with space group P-42_1c (Cadenbach et al., Molecules, 2025).", "A measured optical gap includes the effect of vibrations, which usually narrow it, by as much as 1 eV in the widest gaps. The exciton's binding lowers it too, and only some calculations include that. It can lie above a calculated one where the gap is indirect or forbidden, or where it is read from a Tauc plot, which depends on the kind of transition that is assumed.", "Measured: band gap 2.58 eV (β, tetragonal)."], "structure": {"cell": {"a": 7.853, "c": 5.633}, "sites": [["Bi", "8e", 0.0272, 0.2586, 0.2427], ["O", "4d", 0, 0.5, 0.4013], ["O", "8e", 0.1789, 0.2114, 0.5474]], "relaxed_in": "r²SCAN", "starting_structure": "a measured one from the Crystallography Open Database"}, "ground_state": {"method": "r²SCAN", "program": "dft", "energy_above_hull_meV_per_atom": 8, "band_gap_eV": 2.1, "band_gap_with_spin_orbit_eV": 1.93, "magnetic_order": "none"}, "notes_on_the_results": {"notes": ["The remaining notes are on the crystal's structure and ground state.", "The crystal lies 8 meV per atom above another structure of this formula, a measured one (COD 1526458) in space group P2_1/c."]}, "run_times": {"this_property": ["HSE06 single point (20 atoms, 36 k-points): 68 s on 16 vCPUs (Intel Xeon).", "HSE06 single point with band energies (20 atoms, 3×3×3 k-mesh, bands at 2 k-points): 43 s on 16 vCPUs (AMD EPYC).", "HSE06+SOC single point with band energies (20 atoms, 3×3×3 k-mesh, bands at 2 k-points): 4.3 min on 16 vCPUs (AMD EPYC).", "Together these used 99 vCPU-minutes."]}}